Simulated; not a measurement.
{"formula": "Sc3ZnN", "space_group": "R-3c", "property": "plasma frequency and Fermi velocity", "method": {"name": "r²SCAN", "program": "The DFT code and BoltzTraP2 26.3.1", "known_error": "In our tests on 28 metals, its plasma frequencies missed the measured ones by 13% in the median and were mostly too high, most of all in the magnets Fe and FeSn, at 1.7 and 2.6 times the measured."}, "notes": ["BoltzTraP2 interpolated the bands from 2496 irreducible k-points. The sums over the Fermi surface are at 300 K, without spin–orbit coupling. The plasma frequency is Drude's, unscreened. All electrons are taken to have one mean free path λ, which isn't calculated. Correlations that make electrons heavier are left out."], "caution": "Some of these results are doubtful; see the notes after them.", "structure": {"cell": {"a": 6.18, "c": 15.177}, "sites": [["Sc", "18e", 0.4534, 0, 0.25], ["Zn", "6a", 0, 0, 0.25], ["N", "6b", 0, 0, 0]], "relaxed_in": "r²SCAN", "starting_structure": "a calculated one from the Open Quantum Materials Database"}, "values": {"plasma_frequency_eV": 0.7, "rms_fermi_velocity_1e5_m_per_s": 1.96, "resistivity_times_mean_free_path_1e-16_ohm_m2": 208}, "ground_state": {"method": "r²SCAN", "program": "dft", "energy_above_hull_meV_per_atom": 0, "magnetic_order": "none"}, "notes_on_the_results": {"notes": ["On their own k-mesh, these sums have 0.081 states per eV and atom at the Fermi level.", "The resistivity times λ is 217 × 10⁻¹⁶ Ω m² in the ab plane and 193 along c, with a harmonic mean of 208.", "In this method it has few carriers, whose number rests on a slight overlap of the bands, so these figures are only rough.", "The remaining notes are on the crystal's structure and ground state.", "The ground state's bands, in r²SCAN, touch or overlap only slightly, and that functional can close a real gap."]}, "run_times": {"this_property": ["r²SCAN single point with band energies (10 atoms, 320 k-points, bands at 49 k-points): 15 s on 4 vCPUs (AMD EPYC).", "r²SCAN single point with band energies, 8 runs (10 atoms, 320 k-points): from 10 s (bands at 146 k-points) to 49 s (bands at 2,496 k-points) on 16 vCPUs (AMD EPYC), summing to 2.9 min.", "BoltzTraP2, band interpolation and Boltzmann transport, 5 runs (10 atoms, 5 bands): from 4 s (49 irreducible k-points) to 41 s (2,496 irreducible k-points) on 4 vCPUs (AMD EPYC), summing to 59 s.", "Together these used 51 vCPU-minutes."]}}